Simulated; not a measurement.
{"formula": "La2MgNiO6", "space_group": "R-3", "property": "point defect", "of": {"defect": "Ni on Mg's site"}, "method": {"name": "HSE06 supercell at one k-point, with the atoms held where r²SCAN left them after a search in PBEsol, and corrected for its size", "program": "VASP 6.6.1, with our DFT code for the band gap and the permittivities, and pydefect 0.10.1 for the correction"}, "notes": ["Charges from +4 to −2 were calculated, in a supercell of 80 atoms whose images lie 10.8 Å apart. There, at one mean-value k-point, away from Γ, VASP relaxed 39 defect structures with PBEsol, and then, with r²SCAN, the best at each charge that the defect held. A relaxation stops, often at its first step in the second functional, once it is predicted to gain under 4 meV more in the first or 8 meV in the second, and that gain is counted. One that runs out of steps may have up to 50 meV left. The size correction (after Kumagai and Oba) uses a static permittivity of 22 to 27 by axis.", "Where Ni has a partly filled d or f shell, its levels are less sure, since its structures and spins come from semilocal functionals, and a hybrid too can misplace such a shell. This method has missed carriers that trap themselves on low-spin Co in its oxides, so it may miss one on Ni here, and a level near a band edge may in truth be deeper.", "In such a compound of Ni, HSE06's gap may be too wide as well as too narrow, and the levels' depths err with it.", "The remaining notes are on the crystal's structure and ground state.", "The gap in r²SCAN is typically 20 to 30% too narrow, by our tests."], "caution": "Some of these results are doubtful; see the notes after them.", "values": {"host_band_gap_eV": 2.67, "stable_charges": null, "transition_levels": [{"charges": "+4/+1", "above_valence_band_eV": null, "below_conduction_band_eV": null}, {"charges": "+1/0", "above_valence_band_eV": null, "below_conduction_band_eV": null}]}, "structure": {"cell": {"a": 5.474, "c": 13.174}, "sites": [["La", "6c", 0, 0, 0.2508], ["Mg", "3a", 0, 0, 0], ["Ni", "3b", 0, 0, 0.5], ["O", "18f", 0.0152, 0.4572, 0.2475]], "relaxed_in": "r²SCAN", "starting_structure": "a calculated one from the Materials Project"}, "ground_state": {"method": "r²SCAN", "program": "our DFT code", "energy_above_hull_meV_per_atom": 0, "magnetic_order": "none"}, "notes_on_the_results": {"notes": ["VASP then ran HSE06 on eight of the defect's structures and on the perfect cell, with the atoms held. Those are the states that were stable in r²SCAN or might become so, with any other spin that lay lowest in PBEsol but that neither of the two could hold, and the hybrid hasn't tested any other charge. The valence-band top is the perfect cell's highest level, moved by r²SCAN's step from its k-point to the true top, and the gap of 2.7 eV is HSE06's by our DFT code.", "The study in r²SCAN has these doubts. The energy at a charge of −2 turns on whether one of its orbitals shifts with a band edge from r²SCAN to HSE06, so neither that nor its levels are settled. The charge −1 misses being stable by 0.17 eV. But its electron is taken to move with the conduction-band bottom from r²SCAN to HSE06, which adds 0.47 eV, while those at −2 aren't, in much the same structure. So it may be stable, and its energy and levels aren't settled. A separate search, for the crystal's doping limits, found this defect lower, with a formation energy at the valence-band top of −2.06 eV at a charge of +2 and −0.99 eV at +1. So which charges are stable isn't settled, nor is any level or energy that this undercuts. Whether a charge more negative than 0 is stable isn't known, since that turns on an energy that this method can't give. The hybrid ran only on its structures, so a level beside a charge of +4, +2, +1 and 0 isn't settled here either.", "A charge of −1 isn't counted, since its last carriers may belong to the host, and stay near the defect only in so small a cell. But it may be a real state of the defect.", "As the Fermi level rises through the gap, the defect's charge seems to go from +4 to +1, then 0, then −1. (+4/+1) isn't settled: at a charge of +2, a further electron may well be held like the one before it, but this method can't show by how much. The charge of +1 may not be stable at all, since the state at a charge of +2 may lie lower. (+1/0) isn't settled, and came out 0.38 eV above the valence-band top and 2.29 eV below the conduction-band bottom. (0/−1) isn't settled, and came out 2.16 eV above the valence-band top and 0.52 eV below the conduction-band bottom.", "Counting from the valence-band top, the study from r²SCAN's energies, in the same gap, has (+4/+1) at 0.32 eV; (+1/0) at 0.78 eV; (0/−2) at 2.42 eV. Not all of that study's levels are settled.", "At a charge of +1, with three unpaired electrons and 68% of the atoms' spin on one Ni, it has 6 O at 1.97 Å, where Mg had 6 O at 2.02 Å. At a charge of 0, with two unpaired electrons and 62% of the atoms' spin on one Ni, it has 6 O at 2.00 Å, where Mg had 6 O at 2.02 Å. At a charge of +4, it has 6 O at 1.81 to 1.95 Å, where Mg had 6 O at 2.02 Å, and one O atom has moved 1.0 Å off its site, and two O have formed a bond of 1.50 Å. At a charge of −1, with three unpaired electrons, it has 6 O at 1.96 Å, where Mg had 6 O at 2.02 Å.", "In HSE06 some of the charge is in a band at a charge of +2, so that state is left out.", "At a charge of +4, HSE06 leaves a force of 1.5 eV/Å, net of any in the perfect cell, on an atom, so that state might gain up to some tenths of an eV by relaxing.", "These further numbers aren't settled. States at a charge of +4 and +2 aren't counted, since some of the charge is in a band. If they are counted, then by HSE06's own states, at +4, +3, +2, +1, 0, −1 and −2, the metastable (+3/+2) lies 0.13 eV above the valence-band top, and (+4/+1) lies 0.32 eV above the valence-band top. The energy of so spread a hole depends on the cell. At its one k-point, the perfect crystal's highest filled level lies 0.09 eV below the valence-band top, and the hole gains up to 0.14 eV by exchange with itself.", "No charge more positive than +4 was calculated, though it may reach one, so a level may be missing. Only the nearest neighbours are listed, so longer bonds may be left out. The host's Ni may turn high-spin beside a defect, which wasn't sought, so lower states may have been missed."], "on_the_method": {"known_error": "This sort of defect wasn't checked systematically, but donors' levels deeper than 0.1 eV were 0.3 eV from measured ones on average, and anion vacancies' 0.5 eV."}}, "run_times": {"this_property": ["Our DFT code, r²SCAN single point (10 atoms, 98 k-points): 15 s on 4 vCPUs (Intel Xeon).", "Our DFT code, HSE06 single point with band energies (10 atoms, 98 k-points, bands at 1 k-point): 42 s on 16 vCPUs (Intel Xeon).", "Our DFT code, r²SCAN single point with band energies (10 atoms, 162 k-points, bands at 4 k-points): 8 s on 4 vCPUs (Intel Xeon).", "Our DFT code, r²SCAN DFPT Γ-point phonons, permittivity and Born charges with their ground state (10 atoms, 5×5×5 k-mesh, further k-points of its own for the field's response): 14 s on 16 vCPUs (AMD EPYC).", "pydefect, finite-size charge corrections, 48 runs: 2 to 4 s each on 4 vCPUs, summing to 1.8 min.", "Its runs, timed or not, include those on the perfect crystal, and the semilocal search for the defect's structures."]}}